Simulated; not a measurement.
{"formula": "SrMgSnBr6", "space_group": "P4_2nm", "property": "Bader charges", "method": {"name": "r²SCAN+rVV10, with Bader's analysis of the density", "program": "our DFT code", "known_error": "In our tests on over 100 crystals, our DFT code's and VASP's mean charges of an element differed by 0.01 e in the median, and by about 0.3 e at most, in perchlorates, where our DFT code's match a calculation with all the electrons."}, "notes": ["A Bader charge is not an oxidation state: in a salt it's usually smaller, and in an alloy it also counts how the atoms share the space.", "Our own script averages the atoms' charges, and gives any maximum of the density on a bond between two like atoms of a non-metal or metalloid to those atoms.", "The values leave out spin–orbit coupling.", "The remaining notes are on the crystal's structure and ground state.", "The gap of a halide in r²SCAN+rVV10 is typically 25 to 35% too narrow, by our tests.", "With spin–orbit coupling a gap in r²SCAN+rVV10 is usually too narrow, so it needn't be nearer the real one than the gap without."], "structure": {"cell": {"a": 6.783, "c": 13.003}, "sites": [["Sr", "2a", 0, 0, 0], ["Mg", "2a", 0, 0, 0.3337], ["Sn", "2a", 0, 0, 0.6677], ["Br", "4c", 0.1867, 0.1867, 0.486], ["Br", "4c", 0.1919, 0.1919, 0.1845], ["Br", "4c", 0.2173, 0.2173, 0.8316]], "relaxed_in": "r²SCAN+rVV10", "starting_structure": "a calculated one from the Alexandria database"}, "values": {"mean_charges_e": {"Sr": 1.59, "Mg": 1.72, "Sn": 1.23, "Br": -0.76}, "mean_basin_volumes_Å3": {"Sr": 19.5, "Mg": 6.1, "Sn": 23.8, "Br": 41.4}}, "ground_state": {"method": "r²SCAN+rVV10", "program": "our DFT code", "energy_above_hull_meV_per_atom": 73, "magnetic_order": "none"}, "run_times": {"this_property": ["Our DFT code, r²SCAN+rVV10 single point with Bader charges (18 atoms, 64 k-points): 90 s on 4 vCPUs (Intel Xeon)."]}}